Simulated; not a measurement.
{"material": "YPt₃ on SiGe(001)", "family": "metallic compounds on silicon and germanium", "design": {"semiconductor": "SiGe", "face": "(001)", "contact": "YPt3"}, "name": "YPt₃ on SiGe(001)", "semiconductor": "SiGe", "semiconductor_face": "(001)", "contact": "YPt3", "contact_structure": "relaxed from COD 1537937", "contact_space_group": "Pm-3m", "spin": "none, so any magnetic order is left out", "terminating_element": null, "segregated_element": null, "method": "Periodic cells of alternating semiconductor and contact, each with two interfaces and its own orientation of the contact, which takes the strain. The learned potential PET-MAD chose each cell's endings and arrangement. Our DFT code then relaxed all but the semiconductor's middle in r²SCAN (PAW, 480 eV). A barrier joins r²SCAN's Fermi level to the bulk's HSE06 band edges through the electrostatic potential in that middle, with spin–orbit coupling in the valence edge. It and the interface energy are means of the cell's two interfaces. The interface energy is against the bulk semiconductor and the strained contact, whose strain energy is the learned potential's, at the chemical potentials given, and against the pure element for any added atoms. A relaxation has settled once its forces are under 0.12 eV/Å and the next step promises under 0.03 eV, or once they are under 0.35 eV/Å and two steps have gained under 0.03 eV.", "check_against_measurements": {"summary": "This method failed its comparison with measurements on such contacts. Against published barriers of 12 compound contacts on Si and Ge, half of them sputtered nitrides and most with one reading, it was 0.30 eV off (root mean square). The difference between two contacts was 0.36 eV off, which is worse than the 0.26 eV of predicting none, and had the right sign in only 7 of 18 pairs that differ by 0.2 eV or more. Three of the nitrides, including the worst miss, had an amorphous layer at the interface, which the calculation lacks, but it fails without them too. SiGe and interface energies are unchecked. So these values are this method's, and aren't known to be a real contact's.", "properties": {}}, "notes": ["every interface is clean and at 0 K; the search lets the outer 3 to 4 Å of each crystal mix, which for a reactive metal can take up most or all of the contact, as that may be only 11 Å thick", "the search is short and can miss the lowest arrangement, and the barriers have no image lowering or band bending", "the k-mesh is shifted to leave out the zone's centre, so states at a band's very edge aren't sampled; a negative barrier means that the Fermi level lies in the band, and its size is rough", "VASP supplied the band edges' small steps from the k-mesh to the true extrema, and the spin–orbit shift", "SiGe is an ordered crystal, which stands for the alloy with equal parts"], "caution": "Some of these results are doubtful; see the notes after them.", "electron_barrier_eV": 0.64, "hole_barrier_eV": 0.4, "hse06_band_gap_eV": 1.03, "interface_energy_J_per_m2": -0.33, "values_are": "means over the cells", "cells_without_a_result": 0, "barrier_standard_error_eV": 0.07, "barrier_standard_error_is": "from the 0.14 eV by which such a contact's cells usually scatter", "chemical_potentials_against_the_elements_eV": {"Si": 0.01, "Ge": 0.01, "Y": -2.15, "Pt": -0.71}, "cells": [{"contact_face": "(100)", "contact_strains_percent": [-4.3, -4.3], "area_angstrom2": 76.9, "formula": "Ge40Pt52Si45Y16", "electron_barrier_eV": 0.58, "hole_barrier_eV": 0.45, "interface_energy_J_per_m2": -0.7, "rough_electron_barriers_at_the_semiconductors_upper_and_lower_faces_from_the_field_in_its_middle_eV": [0.36, 0.81], "depth_of_the_deepest_atom_whose_bonding_differs_from_the_bulks_angstrom": 4.0, "k_mesh": [4, 4, 1], "largest_force_eV_per_angstrom": 0.085, "relaxation_settled": true, "thickest_mixed_layer_angstrom": 3.3, "contact_atoms": 68, "contact_atoms_over_3.6_angstrom_from_the_semiconductors": 30, "structure_from_the_learned_potential": {"lattice_angstrom": [[3.921, 7.841, 0.0], [-7.841, 3.921, 0.0], [2.645, 2.036, 38.113]], "species": ["Pt", "Pt", "Pt", "Pt", "Pt", "Y", "Y", "Y", "Y", "Y", "Si", "Si", "Si", "Si", "Si", "Pt", "Pt", "Pt", "Pt", "Pt", "Pt", "Pt", "Pt", "Pt", "Si", "Ge", "Ge", "Ge", "Ge", "Ge", "Si", "Si", "Si", "Si", "Si", "Ge", "Ge", "Ge", "Ge", "Ge", "Si", "Si", "Si", "Si", "Si", "Ge", "Ge", "Ge", "Ge", "Ge", "Si", "Si", "Si", "Si", "Si", "Ge", "Ge", "Ge", "Ge", "Ge", "Si", "Si", "Si", "Si", "Si", "Ge", "Ge", "Ge", "Ge", "Ge", "Si", "Si", "Si", "Si", "Si", "Ge", "Ge", "Ge", "Ge", "Ge", "Si", "Si", "Si", "Si", "Si", "Ge", "Ge", "Ge", "Ge", "Ge", "Si", "Si", "Si", "Si", "Si", "Y", "Ge", "Ge", "Ge", "Pt", "Pt", "Ge", "Pt", "Pt", "Pt", "Pt", "Pt", "Ge", "Si", "Pt", "Si", "Si", "Si", "Y", "Y", "Y", "Y", "Y", "Pt", "Pt", "Pt", "Pt", "Pt", "Pt", "Pt", "Pt", "Pt", "Pt", "Pt", "Pt", "Pt", "Pt", "Pt", "Pt", "Pt", "Pt", "Pt", "Pt", "Y", "Y", "Y", "Y", "Y", "Pt", "Pt", "Pt", "Pt", "Pt", "Pt", "Pt", "Pt", "Pt", "Pt"], "cartesian_positions_angstrom": [[-0.08, 8.01, -16.038], [-0.836, 2.538, -16.032], [-3.154, 5.674, -15.986], [-6.302, 3.281, -15.979], [2.286, 4.892, -15.917], [-5.916, 6.049, -15.672], [2.689, 7.631, -15.408], [-3.547, 2.918, -15.409], [-0.446, 5.27, -15.358], [-2.832, 8.417, -15.256], [-0.066, 7.975, -13.791], [-0.63, 2.566, -13.751], [-6.091, 3.578, -13.684], [-3.3, 5.685, -13.675], [2.199, 4.72, -13.573], [-6.153, 5.851, -12.865], [-3.929, 10.244, -12.667], [-2.544, 1.674, -12.654], [-1.377, 6.46, -12.553], [-1.427, 9.321, -12.511], [1.322, 6.725, -12.395], [-4.142, 3.969, -12.303], [0.237, 4.151, -12.259], [-3.944, 7.542, -12.248], [-0.4, 0.678, -12.083], [-3.943, 5.746, -10.489], [-3.884, 2.304, -10.441], [0.025, 2.343, -10.384], [-3.912, 9.27, -10.379], [-0.031, 5.728, -10.375], [-1.944, 9.772, -9.082], [-2.014, 5.858, -9.039], [-1.949, 2.056, -9.034], [1.974, 5.846, -9.045], [-5.865, 5.903, -9.036], [1.978, 7.861, -7.698], [-5.919, 3.909, -7.674], [-1.928, 7.833, -7.652], [-5.868, 7.836, -7.6], [-1.977, 3.948, -7.577], [0.028, 7.838, -6.263], [-3.963, 3.922, -6.245], [-3.894, 7.846, -6.244], [-0.012, 0.001, -6.257], [0.003, 3.922, -6.225], [-3.921, 1.96, -4.852], [-3.921, 5.881, -4.852], [-3.921, 9.802, -4.852], [0.0, 1.96, -4.852], [0.0, 5.881, -4.852], [1.96, 5.881, -3.465], [-1.96, 1.96, -3.465], [-1.96, 5.881, -3.465], [-1.96, 9.802, -3.465], [-5.881, 5.881, -3.465], [1.96, 7.841, -2.079], [-1.96, 3.921, -2.079], [-1.96, 7.841, -2.079], [-5.881, 3.921, -2.079], [1.96, 3.921, -2.079], [-3.921, 7.841, -0.693], [0.0, 0.0, -0.693], [0.0, 3.921, -0.693], [0.0, 7.841, -0.693], [-3.921, 3.921, -0.693], [-3.921, 9.802, 0.693], [0.0, 1.96, 0.693], [0.0, 5.881, 0.693], [-3.921, 1.96, 0.693], [-3.921, 5.881, 0.693], [-1.96, 5.881, 2.079], [-1.96, 9.802, 2.079], [-5.881, 5.881, 2.079], [1.96, 5.881, 2.079], [-1.96, 1.96, 2.079], [-1.96, 7.841, 3.465], [-5.881, 3.921, 3.465], [1.96, 3.921, 3.465], [1.96, 7.841, 3.465], [-1.96, 3.921, 3.465], [0.0, 3.921, 4.852], [0.0, 7.841, 4.852], [-3.921, 3.921, 4.852], [-3.921, 7.841, 4.852], [0.0, 0.0, 4.852], [-0.019, 5.854, 6.288], [-3.904, 1.989, 6.263], [-3.926, 5.836, 6.261], [-3.948, 9.808, 6.184], [0.04, 1.989, 6.207], [-2.075, 9.957, 7.661], [-5.903, 5.651, 7.661], [-1.834, 2.136, 7.69], [2.025, 5.888, 7.728], [-2.029, 5.692, 7.767], [0.001, 7.896, 8.467], [-2.92, 7.859, 8.826], [-5.374, 7.729, 8.799], [2.934, 7.99, 8.949], [-6.356, 3.882, 9.131], [-1.918, 3.862, 9.218], [-4.172, 3.556, 10.204], [-1.761, 6.286, 10.451], [1.553, 6.566, 10.638], [-1.716, 9.275, 10.54], [-6.012, 6.373, 10.697], [-2.802, 1.552, 10.789], [-0.684, 2.998, 11.205], [-3.734, 10.027, 11.463], [-0.147, 0.568, 11.449], [-3.801, 5.559, 11.548], [-0.33, 7.671, 11.725], [2.035, 4.55, 11.746], [-3.234, 8.006, 13.478], [-4.118, 2.607, 13.347], [-0.889, 5.065, 13.401], [2.129, 7.306, 13.597], [-6.361, 5.766, 13.556], [-1.311, 2.296, 13.642], [-2.973, 10.789, 13.725], [-3.647, 5.314, 13.871], [-0.54, 7.731, 14.014], [1.834, 4.564, 14.028], [-5.256, 4.142, 15.791], [0.21, 3.37, 15.839], [-2.113, 6.508, 15.88], [-4.434, 9.668, 15.889], [1.058, 8.932, 15.836], [-0.15, 0.651, 15.782], [-2.484, 3.763, 15.762], [-4.832, 6.89, 15.902], [0.631, 6.13, 15.927], [-1.742, 9.303, 15.824], [-2.886, 10.838, 18.003], [-1.328, 2.217, 17.986], [-3.681, 5.339, 18.003], [1.811, 4.56, 18.02], [-0.535, 7.711, 18.006], [-6.432, 5.723, 18.005], [-0.941, 4.943, 18.024], [-3.275, 8.093, 18.045], [2.216, 7.325, 18.012], [-4.069, 2.614, 17.996], [-5.25, 4.162, 20.227], [0.236, 3.388, 20.176], [-2.089, 6.509, 20.167], [-4.456, 9.687, 20.164], [1.027, 8.877, 20.168], [-0.137, 0.64, 20.2], [-2.522, 3.77, 20.179], [-4.867, 6.889, 20.164], [0.643, 6.142, 20.177], [-1.692, 9.297, 20.19]]}, "structure_relaxed_in_r2scan": {"lattice_angstrom": [[3.921, 7.841, 0.0], [-7.841, 3.921, 0.0], [2.641, 2.052, 38.071]], "species": ["Pt", "Pt", "Pt", "Pt", "Pt", "Y", "Y", "Y", "Y", "Y", "Si", "Si", "Si", "Si", "Si", "Pt", "Pt", "Pt", "Pt", "Pt", "Pt", "Pt", "Pt", "Pt", "Si", "Ge", "Ge", "Ge", "Ge", "Ge", "Si", "Si", "Si", "Si", "Si", "Ge", "Ge", "Ge", "Ge", "Ge", "Si", "Si", "Si", "Si", "Si", "Ge", "Ge", "Ge", "Ge", "Ge", "Si", "Si", "Si", "Si", "Si", "Ge", "Ge", "Ge", "Ge", "Ge", "Si", "Si", "Si", "Si", "Si", "Ge", "Ge", "Ge", "Ge", "Ge", "Si", "Si", "Si", "Si", "Si", "Ge", "Ge", "Ge", "Ge", "Ge", "Si", "Si", "Si", "Si", "Si", "Ge", "Ge", "Ge", "Ge", "Ge", "Si", "Si", "Si", "Si", "Si", "Y", "Ge", "Ge", "Ge", "Pt", "Pt", "Ge", "Pt", "Pt", "Pt", "Pt", "Pt", "Ge", "Si", "Pt", "Si", "Si", "Si", "Y", "Y", "Y", "Y", "Y", "Pt", "Pt", "Pt", "Pt", "Pt", "Pt", "Pt", "Pt", "Pt", "Pt", "Pt", "Pt", "Pt", "Pt", "Pt", "Pt", "Pt", "Pt", "Pt", "Pt", "Y", "Y", "Y", "Y", "Y", "Pt", "Pt", "Pt", "Pt", "Pt", "Pt", "Pt", "Pt", "Pt", "Pt"], "cartesian_positions_angstrom": [[-0.084, 8.025, -15.972], [-0.827, 2.542, -15.991], [-3.158, 5.668, -15.963], [-6.304, 3.272, -15.913], [2.284, 4.874, -15.884], [-5.918, 6.038, -15.66], [2.687, 7.63, -15.432], [-3.544, 2.933, -15.405], [-0.441, 5.28, -15.34], [-2.842, 8.386, -15.254], [-0.068, 7.99, -13.732], [-0.614, 2.556, -13.731], [-6.043, 3.565, -13.638], [-3.294, 5.7, -13.674], [2.171, 4.674, -13.564], [-6.19, 5.841, -12.82], [-3.92, 10.215, -12.708], [-2.524, 1.689, -12.601], [-1.392, 6.481, -12.473], [-1.429, 9.294, -12.383], [1.342, 6.718, -12.361], [-4.138, 3.994, -12.26], [0.241, 4.14, -12.189], [-3.953, 7.516, -12.242], [-0.417, 0.63, -12.084], [-3.97, 5.757, -10.447], [-3.882, 2.341, -10.423], [0.032, 2.316, -10.382], [-3.916, 9.246, -10.398], [-0.05, 5.74, -10.358], [-1.957, 9.779, -9.087], [-2.028, 5.862, -9.018], [-1.94, 2.052, -9.026], [1.972, 5.868, -9.056], [-5.882, 5.897, -9.006], [1.969, 7.863, -7.694], [-5.92, 3.912, -7.662], [-1.93, 7.84, -7.649], [-5.878, 7.847, -7.604], [-1.981, 3.945, -7.573], [0.024, 7.839, -6.258], [-3.964, 3.919, -6.239], [-3.901, 7.852, -6.247], [-0.018, -0.002, -6.254], [0.0, 3.921, -6.222], [-3.921, 1.96, -4.852], [-3.921, 5.881, -4.852], [-3.921, 9.802, -4.852], [0.0, 1.96, -4.852], [0.0, 5.881, -4.852], [1.96, 5.881, -3.465], [-1.96, 1.96, -3.465], [-1.96, 5.881, -3.465], [-1.96, 9.802, -3.465], [-5.881, 5.881, -3.465], [1.96, 7.841, -2.079], [-1.96, 3.921, -2.079], [-1.96, 7.841, -2.079], [-5.881, 3.921, -2.079], [1.96, 3.921, -2.079], [-3.921, 7.841, -0.693], [0.0, 0.0, -0.693], [0.0, 3.921, -0.693], [0.0, 7.841, -0.693], [-3.921, 3.921, -0.693], [-3.921, 9.802, 0.693], [0.0, 1.96, 0.693], [0.0, 5.881, 0.693], [-3.921, 1.96, 0.693], [-3.921, 5.881, 0.693], [-1.96, 5.881, 2.079], [-1.96, 9.802, 2.079], [-5.881, 5.881, 2.079], [1.96, 5.881, 2.079], [-1.96, 1.96, 2.079], [-1.96, 7.841, 3.465], [-5.881, 3.921, 3.465], [1.96, 3.921, 3.465], [1.96, 7.841, 3.465], [-1.96, 3.921, 3.465], [0.0, 3.921, 4.852], [0.0, 7.841, 4.852], [-3.921, 3.921, 4.852], [-3.921, 7.841, 4.852], [0.0, 0.0, 4.852], [-0.004, 5.846, 6.287], [-3.922, 1.998, 6.265], [-3.928, 5.836, 6.26], [-3.964, 9.81, 6.205], [0.04, 1.983, 6.207], [-2.086, 9.942, 7.671], [-5.906, 5.635, 7.652], [-1.854, 2.125, 7.662], [2.023, 5.863, 7.781], [-2.01, 5.67, 7.74], [-0.007, 7.878, 8.416], [-2.888, 7.819, 8.815], [-5.342, 7.683, 8.756], [2.947, 8.006, 8.995], [-6.324, 3.887, 9.134], [-1.899, 3.846, 9.171], [-4.145, 3.56, 10.213], [-1.73, 6.248, 10.45], [1.533, 6.565, 10.565], [-1.694, 9.272, 10.492], [-5.983, 6.388, 10.697], [-2.772, 1.527, 10.697], [-0.667, 2.994, 11.176], [-3.69, 10.035, 11.454], [-0.126, 0.579, 11.515], [-3.812, 5.571, 11.526], [-0.312, 7.685, 11.693], [2.096, 4.58, 11.695], [-3.253, 8.036, 13.546], [-4.122, 2.614, 13.338], [-0.922, 5.075, 13.386], [2.129, 7.321, 13.63], [-6.381, 5.785, 13.597], [-1.329, 2.292, 13.578], [-2.957, 10.82, 13.697], [-3.669, 5.327, 13.834], [-0.546, 7.746, 13.968], [1.809, 4.588, 13.974], [-5.261, 4.16, 15.785], [0.201, 3.387, 15.83], [-2.12, 6.516, 15.861], [-4.448, 9.681, 15.871], [1.048, 8.948, 15.812], [-0.156, 0.666, 15.79], [-2.489, 3.777, 15.73], [-4.851, 6.912, 15.887], [0.622, 6.143, 15.903], [-1.745, 9.322, 15.803], [-2.891, 10.847, 17.995], [-1.331, 2.226, 17.975], [-3.686, 5.349, 17.988], [1.81, 4.572, 18.014], [-0.548, 7.718, 17.988], [-6.435, 5.736, 18.014], [-0.947, 4.951, 18.016], [-3.28, 8.103, 18.031], [2.205, 7.339, 18.008], [-4.069, 2.625, 17.993], [-5.257, 4.169, 20.231], [0.235, 3.398, 20.18], [-2.098, 6.505, 20.169], [-4.459, 9.707, 20.156], [1.018, 8.895, 20.17], [-0.145, 0.663, 20.209], [-2.53, 3.781, 20.18], [-4.871, 6.894, 20.163], [0.64, 6.152, 20.165], [-1.693, 9.308, 20.172]]}}, {"contact_face": "(110)", "contact_strains_percent": [1.5, -4.3], "area_angstrom2": 92.2, "formula": "Ge48Pt55Si54Y21", "electron_barrier_eV": 0.65, "hole_barrier_eV": 0.38, "interface_energy_J_per_m2": -0.24, "rough_electron_barriers_at_the_semiconductors_upper_and_lower_faces_from_the_field_in_its_middle_eV": [0.49, 0.81], "depth_of_the_deepest_atom_whose_bonding_differs_from_the_bulks_angstrom": 4.2, "k_mesh": [6, 2, 1], "largest_force_eV_per_angstrom": 0.05, "relaxation_settled": true, "thickest_mixed_layer_angstrom": 2.8, "contact_atoms": 76, "contact_atoms_over_3.6_angstrom_from_the_semiconductors": 38, "structure_from_the_learned_potential": {"lattice_angstrom": [[3.921, 3.921, 0.0], [-11.762, 11.762, 0.0], [-3.863, 7.232, 38.181]], "species": ["Y", "Y", "Y", "Pt", "Pt", "Pt", "Y", "Pt", "Pt", "Pt", "Pt", "Pt", "Pt", "Pt", "Pt", "Pt", "Y", "Y", "Y", "Si", "Y", "Si", "Si", "Si", "Pt", "Pt", "Pt", "Si", "Pt", "Pt", "Pt", "Si", "Ge", "Ge", "Ge", "Ge", "Ge", "Ge", "Si", "Si", "Si", "Si", "Si", "Si", "Ge", "Ge", "Ge", "Ge", "Ge", "Ge", "Si", "Si", "Si", "Si", "Si", "Si", "Ge", "Ge", "Ge", "Ge", "Ge", "Ge", "Si", "Si", "Si", "Si", "Si", "Si", "Ge", "Ge", "Ge", "Ge", "Ge", "Ge", "Si", "Si", "Si", "Si", "Si", "Si", "Ge", "Ge", "Ge", "Ge", "Ge", "Ge", "Si", "Si", "Si", "Si", "Si", "Si", "Ge", "Ge", "Ge", "Ge", "Ge", "Ge", "Si", "Si", "Si", "Si", "Si", "Si", "Ge", "Ge", "Ge", "Ge", "Ge", "Ge", "Si", "Si", "Si", "Si", "Si", "Si", "Ge", "Ge", "Si", "Ge", "Ge", "Y", "Ge", "Ge", "Si", "Pt", "Pt", "Pt", "Pt", "Pt", "Si", "Si", "Si", "Si", "Y", "Y", "Y", "Y", "Pt", "Pt", "Pt", "Pt", "Pt", "Pt", "Pt", "Pt", "Y", "Pt", "Pt", "Pt", "Pt", "Y", "Y", "Y", "Pt", "Pt", "Pt", "Pt", "Pt", "Pt", "Pt", "Pt", "Y", "Y", "Y", "Y", "Pt", "Pt", "Pt", "Pt", "Pt", "Pt", "Pt", "Pt", "Pt", "Pt", "Pt", "Pt"], "cartesian_positions_angstrom": [[-2.729, 4.868, -16.801], [0.284, 1.94, -16.826], [-8.464, 10.825, -16.818], [2.234, 3.911, -16.829], [-3.629, 9.808, -16.802], [-0.765, 6.819, -16.797], [-5.587, 7.846, -16.774], [-6.48, 12.808, -16.806], [-8.853, 13.332, -15.491], [-2.298, 2.33, -15.447], [-5.971, 10.43, -15.418], [-0.286, 4.374, -15.392], [-5.209, 5.303, -15.363], [-10.949, 11.285, -15.341], [-3.166, 7.354, -15.277], [-7.991, 8.35, -15.257], [2.048, 3.787, -13.802], [-3.636, 9.824, -13.741], [-0.816, 6.694, -13.728], [-9.504, 12.104, -13.697], [-6.407, 12.847, -13.68], [-1.577, 3.509, -13.586], [-7.092, 9.677, -13.552], [-4.151, 6.171, -13.493], [0.34, 1.459, -12.966], [-3.254, 4.488, -12.078], [-8.307, 11.061, -11.971], [-5.292, 7.504, -11.841], [-0.102, 4.064, -11.787], [1.909, 5.922, -11.657], [-5.751, 9.784, -11.562], [-10.664, 11.486, -11.441], [-3.653, 10.747, -10.643], [-7.785, 13.303, -10.616], [-0.224, 6.311, -10.55], [0.202, 1.91, -10.425], [-4.098, 6.008, -10.332], [-7.921, 9.29, -10.152], [1.918, 5.89, -9.149], [-5.853, 9.796, -9.046], [-9.621, 13.726, -9.069], [-2.064, 6.009, -9.043], [-2.107, 9.845, -8.962], [-6.006, 13.602, -8.964], [-1.939, 3.948, -7.731], [1.98, 3.95, -7.69], [-9.798, 11.742, -7.676], [-5.822, 7.869, -7.607], [-2.01, 7.892, -7.578], [-5.904, 11.693, -7.566], [-7.82, 7.847, -6.244], [-7.872, 11.74, -6.228], [0.026, 7.854, -6.278], [-3.927, 7.838, -6.188], [0.005, 0.014, -6.266], [0.004, 3.924, -6.285], [-7.841, 9.802, -4.852], [-7.841, 13.722, -4.852], [-3.921, 5.881, -4.852], [-3.921, 9.802, -4.852], [0.0, 1.96, -4.852], [0.0, 5.881, -4.852], [-5.881, 5.881, -3.465], [-5.881, 9.802, -3.465], [1.96, 5.881, -3.465], [-1.96, 5.881, -3.465], [-9.802, 9.802, -3.465], [1.96, 1.96, -3.465], [-5.881, 7.841, -2.079], [-5.881, 11.762, -2.079], [-1.96, 3.921, -2.079], [-1.96, 7.841, -2.079], [-9.802, 11.762, -2.079], [1.96, 3.921, -2.079], [0.0, 7.841, -0.693], [-3.921, 7.841, -0.693], [0.0, 0.0, -0.693], [0.0, 3.921, -0.693], [-3.921, 11.762, -0.693], [-7.841, 11.762, -0.693], [-3.921, 5.881, 0.693], [-3.921, 9.802, 0.693], [0.0, 1.96, 0.693], [0.0, 5.881, 0.693], [-7.841, 9.802, 0.693], [-7.841, 13.722, 0.693], [1.96, 5.881, 2.079], [-1.96, 5.881, 2.079], [-9.802, 9.802, 2.079], [1.96, 1.96, 2.079], [-5.881, 5.881, 2.079], [-5.881, 9.802, 2.079], [-1.96, 3.921, 3.465], [-1.96, 7.841, 3.465], [-9.802, 11.762, 3.465], [1.96, 3.921, 3.465], [-5.881, 7.841, 3.465], [-5.881, 11.762, 3.465], [0.0, 0.0, 4.852], [0.0, 3.921, 4.852], [-3.921, 11.762, 4.852], [-7.841, 11.762, 4.852], [0.0, 7.841, 4.852], [-3.921, 7.841, 4.852], [-0.054, 1.942, 6.225], [-0.096, 5.881, 6.283], [-7.743, 9.781, 6.192], [-7.806, 13.738, 6.278], [-3.919, 5.868, 6.207], [-3.861, 9.832, 6.256], [-2.018, 2.022, 7.616], [-5.834, 9.8, 7.63], [-5.804, 5.871, 7.67], [-9.884, 13.54, 7.656], [-9.596, 9.849, 7.659], [-2.098, 5.815, 7.747], [1.579, 3.932, 8.788], [-5.171, 7.848, 8.932], [-5.853, 11.741, 8.946], [-2.04, 7.851, 9.101], [-2.424, 3.793, 9.201], [-7.798, 14.296, 9.458], [-9.31, 11.783, 9.398], [-3.793, 11.316, 10.023], [-0.24, 4.394, 10.168], [-6.484, 9.447, 10.397], [-0.407, 6.805, 10.686], [-3.687, 8.902, 10.719], [-7.09, 12.017, 10.986], [1.87, 3.489, 11.28], [-2.091, 7.815, 12.116], [-5.217, 10.561, 12.192], [-8.205, 13.773, 12.287], [0.659, 5.34, 12.263], [-8.774, 9.86, 12.32], [-2.497, 4.504, 12.359], [-5.695, 7.216, 12.37], [0.32, 1.242, 12.444], [-0.103, 3.866, 13.928], [-3.129, 6.768, 13.952], [-1.083, 8.806, 13.973], [-4.127, 11.62, 14.032], [-9.015, 12.497, 14.039], [-6.159, 9.583, 14.074], [-1.979, 2.02, 14.053], [-6.98, 14.589, 14.104], [2.314, 3.323, 15.419], [-2.56, 4.37, 15.414], [0.36, 1.383, 15.442], [-8.518, 10.117, 15.476], [-5.562, 7.222, 15.44], [-0.609, 6.314, 15.406], [-3.604, 9.182, 15.432], [-6.56, 12.081, 15.495], [-6.046, 9.66, 16.968], [-8.987, 12.626, 16.951], [-0.117, 3.841, 16.907], [-3.066, 6.764, 16.91], [-4.093, 11.612, 16.954], [-7.036, 14.571, 16.963], [1.833, 5.785, 16.914], [-1.112, 8.715, 16.906], [-8.506, 10.159, 18.425], [0.34, 1.368, 18.413], [-2.565, 4.313, 18.392], [-5.536, 7.22, 18.401], [-6.545, 12.119, 18.437], [2.304, 3.326, 18.422], [-0.602, 6.274, 18.383], [-3.57, 9.176, 18.395], [-4.097, 11.616, 19.883], [-7.036, 14.574, 19.911], [1.838, 5.784, 19.873], [-1.113, 8.707, 19.851], [-6.041, 9.661, 19.866], [-8.993, 12.624, 19.895], [-0.111, 3.833, 19.902], [-3.055, 6.754, 19.874]]}, "structure_relaxed_in_r2scan": {"lattice_angstrom": [[3.921, 3.921, 0.0], [-11.762, 11.762, 0.0], [-3.847, 7.223, 38.067]], "species": ["Y", "Y", "Y", "Pt", "Pt", "Pt", "Y", "Pt", "Pt", "Pt", "Pt", "Pt", "Pt", "Pt", "Pt", "Pt", "Y", "Y", "Y", "Si", "Y", "Si", "Si", "Si", "Pt", "Pt", "Pt", "Si", "Pt", "Pt", "Pt", "Si", "Ge", "Ge", "Ge", "Ge", "Ge", "Ge", "Si", "Si", "Si", "Si", "Si", "Si", "Ge", "Ge", "Ge", "Ge", "Ge", "Ge", "Si", "Si", "Si", "Si", "Si", "Si", "Ge", "Ge", "Ge", "Ge", "Ge", "Ge", "Si", "Si", "Si", "Si", "Si", "Si", "Ge", "Ge", "Ge", "Ge", "Ge", "Ge", "Si", "Si", "Si", "Si", "Si", "Si", "Ge", "Ge", "Ge", "Ge", "Ge", "Ge", "Si", "Si", "Si", "Si", "Si", "Si", "Ge", "Ge", "Ge", "Ge", "Ge", "Ge", "Si", "Si", "Si", "Si", "Si", "Si", "Ge", "Ge", "Ge", "Ge", "Ge", "Ge", "Si", "Si", "Si", "Si", "Si", "Si", "Ge", "Ge", "Si", "Ge", "Ge", "Y", "Ge", "Ge", "Si", "Pt", "Pt", "Pt", "Pt", "Pt", "Si", "Si", "Si", "Si", "Y", "Y", "Y", "Y", "Pt", "Pt", "Pt", "Pt", "Pt", "Pt", "Pt", "Pt", "Y", "Pt", "Pt", "Pt", "Pt", "Y", "Y", "Y", "Pt", "Pt", "Pt", "Pt", "Pt", "Pt", "Pt", "Pt", "Y", "Y", "Y", "Y", "Pt", "Pt", "Pt", "Pt", "Pt", "Pt", "Pt", "Pt", "Pt", "Pt", "Pt", "Pt"], "cartesian_positions_angstrom": [[-2.732, 4.865, -16.763], [0.269, 1.929, -16.776], [-8.489, 10.816, -16.795], [2.23, 3.894, -16.796], [-3.65, 9.817, -16.754], [-0.757, 6.808, -16.73], [-5.605, 7.852, -16.739], [-6.522, 12.809, -16.75], [-8.897, 13.303, -15.419], [-2.296, 2.324, -15.373], [-5.981, 10.444, -15.366], [-0.293, 4.361, -15.326], [-5.23, 5.277, -15.345], [-10.97, 11.242, -15.264], [-3.195, 7.325, -15.23], [-7.986, 8.375, -15.199], [2.052, 3.8, -13.784], [-3.648, 9.812, -13.732], [-0.837, 6.676, -13.702], [-9.459, 11.992, -13.686], [-6.412, 12.824, -13.639], [-1.572, 3.519, -13.541], [-7.053, 9.654, -13.508], [-4.165, 6.108, -13.487], [0.372, 1.455, -13.118], [-3.248, 4.442, -12.043], [-8.281, 11.055, -11.945], [-5.297, 7.407, -11.821], [-0.049, 4.021, -11.763], [1.971, 5.862, -11.673], [-5.71, 9.684, -11.522], [-10.679, 11.526, -11.444], [-3.689, 10.723, -10.538], [-7.798, 13.312, -10.628], [-0.152, 6.248, -10.506], [0.186, 1.907, -10.403], [-4.082, 5.97, -10.284], [-7.948, 9.278, -10.128], [1.931, 5.902, -9.12], [-5.895, 9.804, -9.018], [-9.62, 13.738, -9.072], [-2.039, 5.984, -9.033], [-2.066, 9.835, -8.908], [-6.043, 13.633, -8.964], [-1.927, 3.948, -7.714], [1.985, 3.95, -7.687], [-9.802, 11.76, -7.673], [-5.813, 7.877, -7.58], [-2.011, 7.866, -7.56], [-5.92, 11.719, -7.565], [-7.831, 7.852, -6.243], [-7.882, 11.742, -6.218], [0.028, 7.856, -6.274], [-3.92, 7.834, -6.171], [0.006, 0.016, -6.261], [0.016, 3.922, -6.276], [-7.841, 9.802, -4.852], [-7.841, 13.722, -4.852], [-3.921, 5.881, -4.852], [-3.921, 9.802, -4.852], [0.0, 1.96, -4.852], [0.0, 5.881, -4.852], [-5.881, 5.881, -3.465], [-5.881, 9.802, -3.465], [1.96, 5.881, -3.465], [-1.96, 5.881, -3.465], [-9.802, 9.802, -3.465], [1.96, 1.96, -3.465], [-5.881, 7.841, -2.079], [-5.881, 11.762, -2.079], [-1.96, 3.921, -2.079], [-1.96, 7.841, -2.079], [-9.802, 11.762, -2.079], [1.96, 3.921, -2.079], [0.0, 7.841, -0.693], [-3.921, 7.841, -0.693], [0.0, 0.0, -0.693], [0.0, 3.921, -0.693], [-3.921, 11.762, -0.693], [-7.841, 11.762, -0.693], [-3.921, 5.881, 0.693], [-3.921, 9.802, 0.693], [0.0, 1.96, 0.693], [0.0, 5.881, 0.693], [-7.841, 9.802, 0.693], [-7.841, 13.722, 0.693], [1.96, 5.881, 2.079], [-1.96, 5.881, 2.079], [-9.802, 9.802, 2.079], [1.96, 1.96, 2.079], [-5.881, 5.881, 2.079], [-5.881, 9.802, 2.079], [-1.96, 3.921, 3.465], [-1.96, 7.841, 3.465], [-9.802, 11.762, 3.465], [1.96, 3.921, 3.465], [-5.881, 7.841, 3.465], [-5.881, 11.762, 3.465], [0.0, 0.0, 4.852], [0.0, 3.921, 4.852], [-3.921, 11.762, 4.852], [-7.841, 11.762, 4.852], [0.0, 7.841, 4.852], [-3.921, 7.841, 4.852], [-0.06, 1.956, 6.219], [-0.102, 5.883, 6.28], [-7.752, 9.778, 6.201], [-7.816, 13.738, 6.288], [-3.94, 5.868, 6.201], [-3.869, 9.833, 6.246], [-2.017, 2.047, 7.608], [-5.841, 9.789, 7.629], [-5.824, 5.894, 7.68], [-9.904, 13.542, 7.649], [-9.612, 9.845, 7.656], [-2.108, 5.831, 7.733], [1.573, 3.956, 8.788], [-5.128, 7.862, 8.964], [-5.811, 11.73, 8.948], [-2.08, 7.864, 9.098], [-2.437, 3.826, 9.177], [-7.819, 14.31, 9.436], [-9.363, 11.815, 9.388], [-3.693, 11.238, 9.913], [-0.252, 4.43, 10.141], [-6.544, 9.452, 10.393], [-0.392, 6.824, 10.682], [-3.658, 8.933, 10.81], [-7.06, 12.028, 10.97], [1.853, 3.512, 11.289], [-2.067, 7.796, 12.123], [-5.347, 10.589, 12.212], [-8.201, 13.792, 12.262], [0.654, 5.374, 12.252], [-8.781, 9.862, 12.335], [-2.44, 4.501, 12.348], [-5.731, 7.178, 12.377], [0.346, 1.238, 12.418], [-0.068, 3.846, 13.851], [-3.107, 6.75, 13.916], [-1.058, 8.771, 13.952], [-4.154, 11.588, 13.984], [-9.002, 12.511, 13.984], [-6.175, 9.551, 14.068], [-1.966, 2.0, 14.009], [-6.98, 14.593, 14.057], [2.328, 3.312, 15.421], [-2.545, 4.335, 15.38], [0.372, 1.372, 15.41], [-8.528, 10.12, 15.442], [-5.547, 7.195, 15.407], [-0.597, 6.283, 15.407], [-3.596, 9.166, 15.422], [-6.563, 12.076, 15.471], [-6.04, 9.653, 16.916], [-8.985, 12.614, 16.902], [-0.112, 3.815, 16.855], [-3.057, 6.744, 16.861], [-4.087, 11.605, 16.886], [-7.023, 14.555, 16.912], [1.843, 5.77, 16.861], [-1.1, 8.697, 16.849], [-8.499, 10.145, 18.383], [0.349, 1.356, 18.372], [-2.562, 4.302, 18.353], [-5.535, 7.21, 18.352], [-6.538, 12.103, 18.381], [2.31, 3.316, 18.373], [-0.597, 6.259, 18.341], [-3.569, 9.169, 18.355], [-4.093, 11.604, 19.85], [-7.018, 14.565, 19.883], [1.838, 5.775, 19.837], [-1.118, 8.692, 19.803], [-6.032, 9.648, 19.833], [-8.982, 12.616, 19.853], [-0.127, 3.823, 19.868], [-3.061, 6.739, 19.835]]}}, {"contact_face": "(110)", "contact_strains_percent": [1.5, -4.3], "area_angstrom2": 92.2, "formula": "Ge48Pt54Si54Y19", "electron_barrier_eV": 0.54, "hole_barrier_eV": 0.49, "interface_energy_J_per_m2": -0.12, "depth_of_the_deepest_atom_whose_bonding_differs_from_the_bulks_angstrom": 4.1, "k_mesh": [4, 2, 1], "largest_force_eV_per_angstrom": 0.054, "relaxation_settled": true, "thickest_mixed_layer_angstrom": 2.6, "contact_atoms": 73, "contact_atoms_over_3.6_angstrom_from_the_semiconductors": 39, "structure_from_the_learned_potential": {"lattice_angstrom": [[7.841, 0.0, 0.0], [0.0, 11.762, 0.0], [-0.144, 3.099, 37.02]], "species": ["Pt", "Y", "Y", "Pt", "Y", "Pt", "Pt", "Y", "Pt", "Pt", "Pt", "Pt", "Pt", "Pt", "Pt", "Pt", "Si", "Si", "Si", "Y", "Si", "Y", "Y", "Pt", "Si", "Pt", "Pt", "Pt", "Pt", "Si", "Ge", "Si", "Ge", "Ge", "Ge", "Ge", "Ge", "Si", "Si", "Si", "Si", "Si", "Si", "Ge", "Ge", "Ge", "Ge", "Ge", "Ge", "Si", "Si", "Si", "Si", "Si", "Si", "Ge", "Ge", "Ge", "Ge", "Ge", "Ge", "Si", "Si", "Si", "Si", "Si", "Si", "Ge", "Ge", "Ge", "Ge", "Ge", "Ge", "Si", "Si", "Si", "Si", "Si", "Si", "Ge", "Ge", "Ge", "Ge", "Ge", "Ge", "Si", "Si", "Si", "Si", "Si", "Si", "Ge", "Ge", "Ge", "Ge", "Ge", "Ge", "Si", "Si", "Si", "Si", "Si", "Si", "Ge", "Ge", "Ge", "Ge", "Ge", "Ge", "Si", "Si", "Si", "Si", "Si", "Si", "Ge", "Ge", "Ge", "Ge", "Ge", "Ge", "Pt", "Si", "Si", "Si", "Si", "Pt", "Pt", "Y", "Y", "Y", "Y", "Si", "Pt", "Pt", "Pt", "Pt", "Pt", "Pt", "Pt", "Pt", "Pt", "Pt", "Pt", "Pt", "Pt", "Pt", "Y", "Y", "Y", "Y", "Pt", "Pt", "Pt", "Pt", "Pt", "Pt", "Pt", "Pt", "Pt", "Pt", "Pt", "Pt", "Y", "Y", "Y", "Y", "Pt", "Pt", "Pt", "Pt", "Pt", "Pt", "Pt", "Pt"], "cartesian_positions_angstrom": [[6.076, 3.745, -16.463], [6.083, 0.804, -16.34], [2.132, 0.882, -16.328], [6.064, 9.724, -16.302], [6.077, 6.778, -16.266], [2.14, 9.667, -16.289], [2.175, 3.741, -16.319], [2.154, 6.775, -16.254], [0.178, 5.005, -14.95], [4.177, 5.022, -14.906], [4.024, 11.14, -14.825], [0.159, 8.461, -14.804], [4.19, 2.32, -14.82], [0.242, 11.132, -14.79], [4.125, 8.474, -14.789], [0.121, 2.314, -14.786], [6.039, 3.834, -14.019], [0.621, 6.67, -13.409], [3.71, 6.689, -13.404], [2.242, 3.701, -13.24], [3.851, 0.831, -13.007], [2.128, 9.724, -13.031], [6.029, 10.224, -13.026], [6.091, 7.37, -12.997], [0.364, 0.836, -12.97], [5.963, 1.902, -12.523], [7.513, 4.528, -12.23], [2.179, 6.402, -11.605], [2.134, 1.409, -11.453], [7.772, 7.69, -11.269], [4.529, 7.42, -11.052], [4.259, 2.438, -10.7], [7.699, 2.514, -10.7], [4.006, 9.839, -10.56], [0.075, 10.0, -10.544], [3.806, 4.93, -10.271], [7.669, 5.649, -10.052], [2.094, 1.96, -9.126], [2.032, 9.81, -9.126], [5.94, 9.889, -9.112], [5.917, 2.099, -9.047], [5.616, 5.884, -8.928], [1.932, 5.804, -8.954], [2.011, 11.763, -7.703], [5.923, 0.069, -7.698], [1.978, 7.86, -7.669], [1.936, 3.834, -7.602], [5.849, 7.925, -7.643], [5.838, 3.94, -7.519], [3.954, 0.012, -6.277], [3.877, 3.901, -6.2], [3.908, 7.863, -6.241], [0.039, 0.012, -6.282], [-0.018, 3.91, -6.212], [-0.003, 7.84, -6.274], [3.921, 1.96, -4.852], [3.921, 5.881, -4.852], [3.921, 9.802, -4.852], [0.0, 1.96, -4.852], [0.0, 5.881, -4.852], [0.0, 9.802, -4.852], [5.881, 9.802, -3.465], [5.881, 1.96, -3.465], [5.881, 5.881, -3.465], [1.96, 9.802, -3.465], [1.96, 1.96, -3.465], [1.96, 5.881, -3.465], [5.881, 0.0, -2.079], [5.881, 3.921, -2.079], [5.881, 7.841, -2.079], [1.96, 0.0, -2.079], [1.96, 3.921, -2.079], [1.96, 7.841, -2.079], [0.0, 7.841, -0.693], [0.0, 0.0, -0.693], [0.0, 3.921, -0.693], [3.921, 7.841, -0.693], [3.921, 0.0, -0.693], [3.921, 3.921, -0.693], [0.0, 9.802, 0.693], [0.0, 1.96, 0.693], [0.0, 5.881, 0.693], [3.921, 9.802, 0.693], [3.921, 1.96, 0.693], [3.921, 5.881, 0.693], [1.96, 5.881, 2.079], [1.96, 9.802, 2.079], [1.96, 1.96, 2.079], [5.881, 5.881, 2.079], [5.881, 9.802, 2.079], [5.881, 1.96, 2.079], [1.96, 7.841, 3.465], [1.96, 0.0, 3.465], [1.96, 3.921, 3.465], [5.881, 7.841, 3.465], [5.881, 0.0, 3.465], [5.881, 3.921, 3.465], [3.921, 3.921, 4.852], [3.921, 7.841, 4.852], [3.921, 0.0, 4.852], [7.841, 3.921, 4.852], [7.841, 7.841, 4.852], [7.841, 0.0, 4.852], [3.924, 5.879, 6.202], [3.922, 9.828, 6.188], [3.926, 1.933, 6.232], [7.827, 5.876, 6.307], [7.853, 9.794, 6.228], [7.824, 1.984, 6.316], [5.864, 9.815, 7.571], [1.994, 9.812, 7.592], [2.005, 1.966, 7.676], [5.818, 1.987, 7.721], [2.003, 5.816, 7.689], [5.82, 5.796, 7.725], [5.514, 7.866, 8.886], [2.358, 7.857, 8.905], [5.874, 11.695, 9.027], [1.987, 11.71, 9.031], [2.564, 3.887, 9.029], [5.208, 3.894, 9.131], [0.016, 7.104, 9.294], [0.028, 11.115, 10.569], [3.93, 11.025, 10.597], [3.948, 8.675, 10.729], [0.043, 8.806, 10.871], [1.396, 3.96, 11.197], [6.103, 3.959, 11.434], [5.943, 6.697, 11.658], [5.877, 1.236, 11.671], [1.974, 6.654, 11.714], [2.01, 1.28, 11.709], [3.695, 3.957, 11.834], [5.914, 9.826, 11.805], [1.999, 9.827, 11.811], [0.034, 11.519, 13.07], [3.958, 11.406, 13.129], [3.964, 8.254, 13.176], [0.043, 8.192, 13.219], [7.836, 2.547, 13.235], [7.839, 5.363, 13.259], [3.982, 5.558, 13.459], [3.973, 2.348, 13.47], [1.94, 0.995, 14.724], [1.963, 6.909, 14.748], [5.983, 0.981, 14.74], [5.973, 6.925, 14.75], [5.946, 9.848, 14.738], [1.983, 9.853, 14.737], [1.979, 3.949, 14.756], [5.937, 3.949, 14.826], [3.959, 8.402, 16.178], [3.957, 2.468, 16.27], [0.061, 8.406, 16.241], [0.049, 2.469, 16.26], [3.966, 11.295, 16.175], [3.95, 5.424, 16.264], [0.047, 11.285, 16.232], [0.058, 5.425, 16.254], [2.021, 9.844, 17.742], [2.004, 3.947, 17.725], [5.923, 9.846, 17.734], [5.927, 3.95, 17.74], [2.013, 6.915, 17.731], [2.009, 0.99, 17.731], [5.923, 6.922, 17.664], [5.921, 1.006, 17.74], [3.973, 5.396, 19.182], [3.972, 11.295, 19.234], [0.041, 5.409, 19.171], [0.043, 11.296, 19.233], [3.968, 8.41, 19.213], [3.942, 2.484, 19.225], [0.058, 8.402, 19.233], [0.064, 2.477, 19.219]]}, "structure_relaxed_in_r2scan": {"lattice_angstrom": [[7.841, 0.0, 0.0], [0.0, 11.762, 0.0], [-0.144, 3.083, 37.0]], "species": ["Pt", "Y", "Y", "Pt", "Y", "Pt", "Pt", "Y", "Pt", "Pt", "Pt", "Pt", "Pt", "Pt", "Pt", "Pt", "Si", "Si", "Si", "Y", "Si", "Y", "Y", "Pt", "Si", "Pt", "Pt", "Pt", "Pt", "Si", "Ge", "Si", "Ge", "Ge", "Ge", "Ge", "Ge", "Si", "Si", "Si", "Si", "Si", "Si", "Ge", "Ge", "Ge", "Ge", "Ge", "Ge", "Si", "Si", "Si", "Si", "Si", "Si", "Ge", "Ge", "Ge", "Ge", "Ge", "Ge", "Si", "Si", "Si", "Si", "Si", "Si", "Ge", "Ge", "Ge", "Ge", "Ge", "Ge", "Si", "Si", "Si", "Si", "Si", "Si", "Ge", "Ge", "Ge", "Ge", "Ge", "Ge", "Si", "Si", "Si", "Si", "Si", "Si", "Ge", "Ge", "Ge", "Ge", "Ge", "Ge", "Si", "Si", "Si", "Si", "Si", "Si", "Ge", "Ge", "Ge", "Ge", "Ge", "Ge", "Si", "Si", "Si", "Si", "Si", "Si", "Ge", "Ge", "Ge", "Ge", "Ge", "Ge", "Pt", "Si", "Si", "Si", "Si", "Pt", "Pt", "Y", "Y", "Y", "Y", "Si", "Pt", "Pt", "Pt", "Pt", "Pt", "Pt", "Pt", "Pt", "Pt", "Pt", "Pt", "Pt", "Pt", "Pt", "Y", "Y", "Y", "Y", "Pt", "Pt", "Pt", "Pt", "Pt", "Pt", "Pt", "Pt", "Pt", "Pt", "Pt", "Pt", "Y", "Y", "Y", "Y", "Pt", "Pt", "Pt", "Pt", "Pt", "Pt", "Pt", "Pt"], "cartesian_positions_angstrom": [[6.075, 3.763, -16.478], [6.077, 0.825, -16.412], [2.132, 0.888, -16.392], [6.061, 9.735, -16.334], [6.071, 6.792, -16.314], [2.136, 9.67, -16.291], [2.166, 3.769, -16.336], [2.157, 6.774, -16.309], [0.18, 5.013, -14.908], [4.181, 5.018, -14.901], [4.036, 11.194, -14.842], [0.144, 8.502, -14.842], [4.19, 2.302, -14.835], [0.221, 11.185, -14.811], [4.139, 8.519, -14.836], [0.133, 2.32, -14.826], [6.056, 3.852, -14.046], [0.57, 6.729, -13.443], [3.767, 6.733, -13.471], [2.286, 3.723, -13.242], [3.835, 0.835, -13.0], [2.126, 9.707, -13.1], [6.027, 10.324, -13.036], [6.089, 7.513, -13.016], [0.358, 0.883, -13.008], [5.932, 1.979, -12.519], [7.596, 4.454, -12.183], [2.207, 6.447, -11.702], [2.104, 1.41, -11.43], [7.789, 7.75, -11.304], [4.468, 7.566, -11.115], [4.236, 2.476, -10.703], [7.65, 2.45, -10.689], [3.963, 9.95, -10.55], [0.084, 10.036, -10.542], [3.776, 4.994, -10.29], [7.741, 5.721, -10.095], [2.125, 1.946, -9.111], [2.011, 9.807, -9.098], [5.928, 9.868, -9.128], [5.883, 2.068, -9.027], [5.647, 5.838, -8.963], [1.941, 5.793, -8.881], [2.001, 11.751, -7.685], [5.909, 0.041, -7.69], [1.984, 7.857, -7.65], [1.926, 3.82, -7.579], [5.846, 7.896, -7.681], [5.847, 3.924, -7.524], [3.947, 0.008, -6.266], [3.885, 3.898, -6.198], [3.923, 7.859, -6.241], [0.026, 0.016, -6.276], [-0.02, 3.904, -6.199], [-0.01, 7.835, -6.279], [3.921, 1.96, -4.852], [3.921, 5.881, -4.852], [3.921, 9.802, -4.852], [0.0, 1.96, -4.852], [0.0, 5.881, -4.852], [0.0, 9.802, -4.852], [5.881, 9.802, -3.465], [5.881, 1.96, -3.465], [5.881, 5.881, -3.465], [1.96, 9.802, -3.465], [1.96, 1.96, -3.465], [1.96, 5.881, -3.465], [5.881, 0.0, -2.079], [5.881, 3.921, -2.079], [5.881, 7.841, -2.079], [1.96, 0.0, -2.079], [1.96, 3.921, -2.079], [1.96, 7.841, -2.079], [0.0, 7.841, -0.693], [0.0, 0.0, -0.693], [0.0, 3.921, -0.693], [3.921, 7.841, -0.693], [3.921, 0.0, -0.693], [3.921, 3.921, -0.693], [0.0, 9.802, 0.693], [0.0, 1.96, 0.693], [0.0, 5.881, 0.693], [3.921, 9.802, 0.693], [3.921, 1.96, 0.693], [3.921, 5.881, 0.693], [1.96, 5.881, 2.079], [1.96, 9.802, 2.079], [1.96, 1.96, 2.079], [5.881, 5.881, 2.079], [5.881, 9.802, 2.079], [5.881, 1.96, 2.079], [1.96, 7.841, 3.465], [1.96, 0.0, 3.465], [1.96, 3.921, 3.465], [5.881, 7.841, 3.465], [5.881, 0.0, 3.465], [5.881, 3.921, 3.465], [3.921, 3.921, 4.852], [3.921, 7.841, 4.852], [3.921, 0.0, 4.852], [7.841, 3.921, 4.852], [7.841, 7.841, 4.852], [7.841, 0.0, 4.852], [3.915, 5.883, 6.197], [3.926, 9.828, 6.199], [3.924, 1.937, 6.218], [7.825, 5.884, 6.33], [7.854, 9.794, 6.234], [7.829, 1.985, 6.3], [5.87, 9.832, 7.582], [1.994, 9.831, 7.599], [2.008, 1.961, 7.654], [5.82, 1.98, 7.684], [2.031, 5.845, 7.708], [5.784, 5.823, 7.725], [5.521, 7.9, 8.924], [2.367, 7.902, 8.948], [5.889, 11.712, 9.055], [1.994, 11.722, 9.065], [2.582, 3.888, 9.016], [5.22, 3.89, 9.093], [0.023, 7.108, 9.212], [0.036, 11.069, 10.588], [3.948, 11.004, 10.616], [3.961, 8.645, 10.706], [0.044, 8.749, 10.843], [1.431, 3.931, 11.191], [6.111, 3.928, 11.389], [5.958, 6.654, 11.666], [5.903, 1.214, 11.711], [1.966, 6.623, 11.708], [2.004, 1.251, 11.739], [3.728, 3.937, 11.806], [5.924, 9.796, 11.808], [2.001, 9.795, 11.809], [0.043, 11.451, 13.087], [3.962, 11.38, 13.114], [3.964, 8.228, 13.136], [0.046, 8.189, 13.195], [7.848, 2.537, 13.212], [7.852, 5.328, 13.222], [3.982, 5.526, 13.426], [3.98, 2.347, 13.443], [1.951, 0.985, 14.697], [1.964, 6.889, 14.709], [5.98, 0.97, 14.714], [5.969, 6.897, 14.712], [5.932, 9.824, 14.735], [2.0, 9.831, 14.734], [1.986, 3.935, 14.761], [5.938, 3.934, 14.821], [3.958, 8.375, 16.151], [3.956, 2.457, 16.239], [0.059, 8.383, 16.188], [0.05, 2.449, 16.221], [3.97, 11.288, 16.153], [3.948, 5.407, 16.228], [0.043, 11.272, 16.179], [0.062, 5.418, 16.211], [2.01, 9.83, 17.71], [1.998, 3.942, 17.694], [5.927, 9.826, 17.703], [5.932, 3.934, 17.703], [2.009, 6.908, 17.7], [2.003, 0.976, 17.699], [5.926, 6.906, 17.626], [5.924, 0.996, 17.706], [3.972, 5.407, 19.157], [3.971, 11.287, 19.187], [0.037, 5.417, 19.139], [0.04, 11.285, 19.193], [3.976, 8.382, 19.188], [3.932, 2.469, 19.2], [0.045, 8.384, 19.216], [0.068, 2.46, 19.198]]}}, {"contact_face": "(100)", "contact_strains_percent": [-4.3, -4.3], "area_angstrom2": 61.5, "formula": "Ge32Pt40Si36Y16", "electron_barrier_eV": 0.77, "hole_barrier_eV": 0.27, "interface_energy_J_per_m2": -0.27, "k_mesh": [4, 4, 1], "largest_force_eV_per_angstrom": 0.057, "relaxation_settled": true, "thickest_mixed_layer_angstrom": 0.0, "contact_atoms": 56, "contact_atoms_over_3.6_angstrom_from_the_semiconductors": 44, "structure_from_the_learned_potential": {"lattice_angstrom": [[7.841, 0.0, 0.0], [0.0, 7.841, 0.0], [-3.921, -0.019, 39.313]], "species": ["Pt", "Pt", "Pt", "Pt", "Pt", "Pt", "Pt", "Pt", "Pt", "Pt", "Pt", "Pt", "Y", "Y", "Y", "Y", "Si", "Si", "Si", "Si", "Ge", "Ge", "Ge", "Ge", "Si", "Si", "Si", "Si", "Ge", "Ge", "Ge", "Ge", "Si", "Si", "Si", "Si", "Ge", "Ge", "Ge", "Ge", "Si", "Si", "Si", "Si", "Ge", "Ge", "Ge", "Ge", "Si", "Si", "Si", "Si", "Ge", "Ge", "Ge", "Ge", "Si", "Si", "Si", "Si", "Ge", "Ge", "Ge", "Ge", "Si", "Si", "Si", "Si", "Ge", "Ge", "Ge", "Ge", "Si", "Si", "Si", "Si", "Ge", "Ge", "Ge", "Ge", "Si", "Si", "Si", "Si", "Y", "Y", "Y", "Y", "Pt", "Pt", "Pt", "Pt", "Pt", "Pt", "Pt", "Pt", "Pt", "Pt", "Pt", "Pt", "Y", "Y", "Y", "Y", "Pt", "Pt", "Pt", "Pt", "Pt", "Pt", "Pt", "Pt", "Pt", "Pt", "Pt", "Pt", "Y", "Y", "Y", "Y", "Pt", "Pt", "Pt", "Pt"], "cartesian_positions_angstrom": [[1.958, 3.928, -16.074], [1.958, 7.849, -16.074], [3.944, 1.967, -16.041], [3.944, 5.888, -16.042], [7.812, 1.967, -16.039], [7.812, 5.888, -16.04], [5.88, 3.927, -16.013], [5.88, 7.847, -16.013], [3.956, 3.926, -14.044], [3.956, 7.846, -14.044], [7.8, 7.846, -14.04], [7.8, 3.925, -14.04], [1.957, 5.886, -13.851], [1.957, 1.965, -13.851], [5.879, 5.886, -13.554], [5.878, 1.966, -13.552], [3.286, 3.927, -11.802], [3.286, 7.848, -11.802], [0.635, 7.847, -11.801], [0.635, 3.926, -11.8], [3.804, 1.966, -10.435], [3.804, 5.888, -10.436], [0.12, 1.965, -10.434], [0.12, 5.887, -10.434], [5.881, 1.964, -9.168], [5.881, 5.882, -9.169], [1.962, 5.886, -8.905], [1.962, 1.966, -8.905], [5.883, 3.923, -7.726], [5.883, 7.842, -7.728], [1.961, 3.925, -7.548], [1.961, 7.846, -7.549], [3.957, 3.922, -6.246], [3.957, 0.001, -6.246], [-0.036, 3.922, -6.246], [-0.036, 0.001, -6.246], [3.921, 5.881, -4.852], [3.921, 1.96, -4.852], [0.0, 5.881, -4.852], [0.0, 1.96, -4.852], [5.881, 1.96, -3.465], [5.881, 5.881, -3.465], [1.96, 1.96, -3.465], [1.96, 5.881, -3.465], [5.881, 3.921, -2.079], [5.881, 0.0, -2.079], [1.96, 3.921, -2.079], [1.96, 0.0, -2.079], [0.0, 0.0, -0.693], [0.0, 3.921, -0.693], [3.921, 0.0, -0.693], [3.921, 3.921, -0.693], [0.0, 1.96, 0.693], [0.0, 5.881, 0.693], [3.921, 1.96, 0.693], [3.921, 5.881, 0.693], [1.96, 5.881, 2.079], [1.96, 1.96, 2.079], [5.881, 5.881, 2.079], [5.881, 1.96, 2.079], [1.96, 0.0, 3.465], [1.96, 3.921, 3.465], [5.881, 0.0, 3.465], [5.881, 3.921, 3.465], [3.921, 3.921, 4.852], [3.921, 0.0, 4.852], [7.841, 3.921, 4.852], [7.841, 0.0, 4.852], [3.921, 5.88, 6.308], [3.919, 1.959, 6.182], [7.842, 5.88, 6.31], [7.84, 1.959, 6.183], [5.878, 1.957, 7.533], [1.959, 1.957, 7.533], [1.963, 5.878, 7.752], [5.879, 5.878, 7.752], [5.882, 3.811, 9.043], [1.96, 3.811, 9.043], [1.961, 0.101, 9.043], [5.882, 0.101, 9.043], [3.92, 3.292, 10.41], [-0.0, 3.292, 10.41], [3.92, 0.618, 10.411], [-0.0, 0.618, 10.412], [1.955, 5.87, 12.151], [5.876, 5.87, 12.152], [5.876, 1.95, 12.454], [1.955, 1.95, 12.454], [3.915, 7.793, 12.652], [7.836, 7.793, 12.652], [3.915, 3.951, 12.653], [7.836, 3.951, 12.653], [3.916, 5.87, 14.619], [7.837, 5.87, 14.619], [5.877, 7.804, 14.645], [1.957, 7.804, 14.646], [5.877, 3.936, 14.646], [1.956, 3.936, 14.646], [7.837, 1.95, 14.678], [3.916, 1.95, 14.678], [1.955, 5.87, 16.809], [1.955, 1.949, 16.809], [5.875, 5.87, 16.807], [5.876, 1.949, 16.807], [3.915, 7.829, 16.831], [3.915, 3.915, 16.831], [7.837, 7.829, 16.831], [7.836, 3.915, 16.831], [1.957, 7.83, 18.961], [1.957, 3.909, 18.961], [5.878, 7.831, 18.956], [5.878, 3.909, 18.956], [3.917, 5.87, 18.956], [3.917, 1.95, 18.96], [7.837, 5.87, 18.956], [7.837, 1.95, 18.961], [1.956, 5.869, 21.109], [1.956, 1.949, 21.11], [5.876, 5.87, 21.109], [5.876, 1.949, 21.11], [3.913, 7.831, 21.087], [3.913, 3.912, 21.087], [7.841, 7.831, 21.087], [7.841, 3.912, 21.087]]}, "structure_relaxed_in_r2scan": {"lattice_angstrom": [[7.841, 0.0, 0.0], [0.0, 7.841, 0.0], [-3.924, -0.015, 39.318]], "species": ["Pt", "Pt", "Pt", "Pt", "Pt", "Pt", "Pt", "Pt", "Pt", "Pt", "Pt", "Pt", "Y", "Y", "Y", "Y", "Si", "Si", "Si", "Si", "Ge", "Ge", "Ge", "Ge", "Si", "Si", "Si", "Si", "Ge", "Ge", "Ge", "Ge", "Si", "Si", "Si", "Si", "Ge", "Ge", "Ge", "Ge", "Si", "Si", "Si", "Si", "Ge", "Ge", "Ge", "Ge", "Si", "Si", "Si", "Si", "Ge", "Ge", "Ge", "Ge", "Si", "Si", "Si", "Si", "Ge", "Ge", "Ge", "Ge", "Si", "Si", "Si", "Si", "Ge", "Ge", "Ge", "Ge", "Si", "Si", "Si", "Si", "Ge", "Ge", "Ge", "Ge", "Si", "Si", "Si", "Si", "Y", "Y", "Y", "Y", "Pt", "Pt", "Pt", "Pt", "Pt", "Pt", "Pt", "Pt", "Pt", "Pt", "Pt", "Pt", "Y", "Y", "Y", "Y", "Pt", "Pt", "Pt", "Pt", "Pt", "Pt", "Pt", "Pt", "Pt", "Pt", "Pt", "Pt", "Y", "Y", "Y", "Y", "Pt", "Pt", "Pt", "Pt"], "cartesian_positions_angstrom": [[1.958, 3.926, -16.091], [1.958, 7.848, -16.091], [3.949, 1.966, -16.049], [3.949, 5.886, -16.049], [7.809, 1.966, -16.048], [7.809, 5.886, -16.049], [5.879, 3.926, -15.992], [5.879, 7.847, -15.993], [3.952, 3.926, -14.034], [3.952, 7.847, -14.035], [7.806, 7.847, -14.034], [7.806, 3.926, -14.034], [1.959, 5.886, -13.925], [1.959, 1.966, -13.922], [5.879, 5.886, -13.617], [5.879, 1.966, -13.613], [3.28, 3.925, -11.799], [3.28, 7.845, -11.799], [0.637, 7.845, -11.798], [0.637, 3.925, -11.798], [3.798, 1.964, -10.432], [3.799, 5.885, -10.431], [0.12, 1.964, -10.43], [0.119, 5.885, -10.43], [5.88, 1.964, -9.149], [5.88, 5.883, -9.148], [1.959, 5.884, -8.906], [1.96, 1.964, -8.906], [5.881, 3.923, -7.719], [5.881, 7.843, -7.72], [1.96, 3.924, -7.554], [1.96, 7.844, -7.555], [3.953, 3.921, -6.246], [3.953, 0.001, -6.246], [-0.032, 3.921, -6.245], [-0.033, 0.001, -6.246], [3.921, 5.881, -4.852], [3.921, 1.96, -4.852], [0.0, 5.881, -4.852], [0.0, 1.96, -4.852], [5.881, 1.96, -3.465], [5.881, 5.881, -3.465], [1.96, 1.96, -3.465], [1.96, 5.881, -3.465], [5.881, 3.921, -2.079], [5.881, 0.0, -2.079], [1.96, 3.921, -2.079], [1.96, 0.0, -2.079], [0.0, 0.0, -0.693], [0.0, 3.921, -0.693], [3.921, 0.0, -0.693], [3.921, 3.921, -0.693], [0.0, 1.96, 0.693], [0.0, 5.881, 0.693], [3.921, 1.96, 0.693], [3.921, 5.881, 0.693], [1.96, 5.881, 2.079], [1.96, 1.96, 2.079], [5.881, 5.881, 2.079], [5.881, 1.96, 2.079], [1.96, 0.0, 3.465], [1.96, 3.921, 3.465], [5.881, 0.0, 3.465], [5.881, 3.921, 3.465], [3.921, 3.921, 4.852], [3.921, 0.0, 4.852], [7.841, 3.921, 4.852], [7.841, 0.0, 4.852], [3.92, 5.88, 6.304], [3.919, 1.96, 6.187], [7.84, 5.88, 6.306], [7.84, 1.96, 6.187], [5.879, 1.959, 7.533], [1.959, 1.959, 7.533], [1.961, 5.878, 7.74], [5.879, 5.878, 7.741], [5.879, 3.807, 9.044], [1.958, 3.808, 9.043], [1.958, 0.108, 9.04], [5.879, 0.109, 9.041], [3.917, 3.279, 10.41], [-0.002, 3.279, 10.411], [3.918, 0.63, 10.408], [-0.002, 0.63, 10.409], [1.956, 5.873, 12.221], [5.877, 5.873, 12.218], [5.877, 1.952, 12.531], [1.956, 1.952, 12.534], [3.916, 7.8, 12.644], [7.836, 7.8, 12.644], [3.916, 3.946, 12.646], [7.836, 3.946, 12.646], [3.916, 5.873, 14.601], [7.836, 5.873, 14.601], [5.876, 7.802, 14.657], [1.956, 7.802, 14.657], [5.876, 3.943, 14.658], [1.956, 3.943, 14.658], [7.836, 1.952, 14.7], [3.916, 1.952, 14.7], [1.955, 5.872, 16.81], [1.955, 1.951, 16.826], [5.876, 5.872, 16.811], [5.876, 1.951, 16.828], [3.914, 7.828, 16.817], [3.914, 3.917, 16.817], [7.838, 7.828, 16.817], [7.838, 3.917, 16.817], [1.955, 7.828, 18.963], [1.955, 3.916, 18.964], [5.876, 7.828, 18.958], [5.876, 3.916, 18.958], [3.912, 5.872, 18.962], [3.912, 1.951, 18.967], [7.84, 5.872, 18.963], [7.84, 1.951, 18.967], [1.955, 5.872, 21.116], [1.955, 1.951, 21.115], [5.876, 5.872, 21.1], [5.876, 1.951, 21.098], [3.911, 7.83, 21.109], [3.911, 3.912, 21.109], [7.841, 7.83, 21.109], [7.841, 3.912, 21.109]]}}], "notes_on_the_results": {"notes": ["the chemical potentials given are in the middle of the range that the two crystals allow; the search could add or remove atoms at those, as if from a reservoir, and the interface energy includes what that gained; had the two crystals been their only source, with pure elements left over, the same cells would give about 0.1 J/m², or less if those elements reacted in turn", "in 3 of its 4 cells the two crystals have mixed, so the interface isn't abrupt: the barrier there is that of the mixed layer found, and not of the contact's own crystal and face, and the interface energy includes the heat of that reaction, as far as this thin cell and short search let it go"]}, "run_times": ["structure search with the learned potential PET-MAD, 4 runs (124 to 178 atoms): 478 to 756 s each on 16 vCPUs (AMD EPYC, Intel Xeon).", "r²SCAN relaxation in our DFT code, 4 runs (124 to 178 atoms): 168 to 508 s each on 16 vCPUs (AMD EPYC, Intel Xeon).", "r²SCAN single point in our DFT code (153 atoms): 854 s on 16 vCPUs (AMD EPYC).", "r²SCAN single point in our DFT code (178 atoms): 142 s on 60 vCPUs (AMD EPYC).", "r²SCAN single point in our DFT code, 2 runs (124 to 175 atoms): 187 to 238 s each on 16 vCPUs (AMD EPYC, Intel Xeon)."]}